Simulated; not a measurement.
{"formula": "CaGeO3", "space_group": "I4_1/a", "property": "point defect", "of": {"defect": "N on O's site", "site": ["O", "16f", 0.1391, 0.4739, 0.5563]}, "method": {"name": "r²SCAN supercell at one k-point, searched from several starting structures in PBEsol, corrected for its size, and set against HSE06's band edges", "program": "VASP 6.6.1, with our DFT code for the band edges and the permittivity, and pydefect 0.10.1 for the correction", "known_error": "Twenty-four acceptors' levels were 0.26 eV from measured ones on average, and mostly too deep; formation energies were 0.5 eV off for Schottky and Frenkel pairs, nearly all in halides, and a like calculation of neutral oxygen vacancies was 0.8 eV off."}, "notes": ["N₂ and O₂ are taken as no richer than at 1000 K and 1 bar, and all else is at 0 K.", "The remaining notes are on the crystal's structure and ground state.", "The measured crystal that matches it was made under high pressure, and may be only metastable at normal pressure.", "The gap in r²SCAN is typically 20 to 30% too narrow, by our tests."], "caution": "Some of these results are doubtful; see the notes after them.", "values": {"host_band_gap_eV": 4.58, "stable_charges": [0, -1], "further_charges_may_be_stable": true, "transition_levels": [{"charges": "0/-1", "above_valence_band_eV": 2.25, "below_conduction_band_eV": 2.32}], "formation_energy_with_fermi_level_at_valence_band_top_eV": {"0": 2.93, "-1": 5.18}, "formation_energy_with_fermi_level_in_mid_gap_eV": 2.89, "growth_for_these_energies": {"favours_the_defect": "most", "chemical_potentials_from_elements_at_0_K_eV": {"N": -1.03, "O": -2.87}, "in_equilibrium_with": ["elemental Ge", "N₂ gas at 1000 K and 1 bar", "solid Ca₂GeO₄ from the Materials Project"]}, "unpaired_electrons": {"0": 1, "-1": 0}, "capture_of_a_carrier": {"charge_before": 0, "captures": "electron", "zero_phonon_line_eV": 2.32, "relaxation_energy_eV": 1.2, "mean_phonon_energy_meV": 60, "huang_rhys_factor": 20.1, "classical_barrier_to_nonradiative_capture_eV": 0.26, "emission_peak_if_radiative_eV": 1.13, "emission_width_at_300_K_eV": 0.69}}, "structure": {"origin_choice": 2, "cell": {"a": 12.519, "c": 12.363}, "sites": [["Ca", "8c", 0, 0, 0], ["Ca", "8e", 0, 0.25, 0.373], ["Ca", "16f", 0.1244, 0.0034, 0.2473], ["Ge", "4a", 0, 0.25, 0.125], ["Ge", "4b", 0, 0.25, 0.625], ["Ge", "8d", 0, 0, 0.5], ["Ge", "16f", 0.1266, 0.0148, 0.7429], ["O", "16f", 0.0305, 0.0666, 0.8292], ["O", "16f", 0.0406, 0.1468, 0.5346], ["O", "16f", 0.0423, 0.4569, 0.3606], ["O", "16f", 0.0677, 0.3332, 0.0331], ["O", "16f", 0.1391, 0.4739, 0.5563], ["O", "16f", 0.1717, 0.0384, 0.0503]], "relaxed_in": "r²SCAN", "starting_structure": "a measured one from the Crystallography Open Database"}, "ground_state": {"method": "r²SCAN", "program": "our DFT code", "energy_above_hull_meV_per_atom": 0, "magnetic_order": "none"}, "notes_on_the_results": {"notes": ["Charges from +1 to −1 were calculated, in a supercell of 80 atoms whose images lie 10.8 Å apart. There, at one mean-value k-point, away from Γ, VASP relaxed eleven defect structures with PBEsol, and then, with r²SCAN, the best at each charge that the defect held. A relaxation stops, often at its first step in the second functional, once it is predicted to gain under 4 meV more in the first or 8 meV in the second, and that gain is counted. One that runs out of steps may have up to 50 meV left. The size correction (after Kumagai and Oba) uses a static permittivity of 10.0 to 10.4 by axis. Of three sites it is on the one that is lowest at a charge of −1, by 0.05 and 1.36 eV in PBEsol. Its other charges were started only there, and on another site its levels may differ. Of the six sites that O has, only three were calculated.", "Aligned by the mean electrostatic potential, HSE06's valence-band top lies 0.81 eV below r²SCAN's, and its conduction-band bottom 0.34 eV above r²SCAN's, whose gap is 3.42 eV with the supercell's settings. Unless it is said below, a deep level stays put while those edges move, so its depth changes by that edge's shift.", "At a charge of −1, it has 2 Ge at 1.80 to 1.84 Å and 2 Ca at 2.37 to 2.40 Å, where O had 2 Ge at 1.82 to 1.90 Å and 2 Ca at 2.47 Å. At a charge of 0, with one unpaired electron and 74% of the atoms' spin on one N, it has 2 Ge at 1.87 to 1.93 Å and 2 Ca at 2.47 to 2.59 Å, where O had 2 Ge at 1.82 to 1.90 Å and 2 Ca at 2.47 Å. At a charge of +1, it has 2 Ge at 1.87 to 1.95 Å and 2 Ca at 2.47 to 2.70 Å, where O had 2 Ge at 1.82 to 1.90 Å and 2 Ca at 2.47 Å.", "At a charge of 0 the defect can capture an electron from the conduction-band bottom, which frees 2.32 eV. The atoms then move, by 2.0 amu^½ Å in mass-weighted distance, and give 1.20 eV to phonons, so the emission peaks at 1.13 eV. Of that relaxation, 0.38 eV is the correction for the cell's size, mostly for the ions' polarisation beyond it. The motion and its forces are only those within the cell. By the forces that set off that motion, the phonons' mean energy is 60 meV, and so the Huang–Rhys factor is 20. That makes the band 0.63 eV wide at half its height in the cold, and 0.69 eV at 300 K. The two states' parabolas cross 0.26 eV up, which is the classical barrier to capture without light. Any error in HSE06's gap passes into these energies. Stiff modes rule the phonons' mean energy, so the Huang–Rhys factor is a lower bound. In our tests in GaN, this method's emission peaks were 0.15 to 0.9 eV too low.", "At a charge of +1, but for the move of the valence-band top to HSE06's, holes are bound hardly more deeply than in the perfect crystal, if at all, and may lie on the host. So that charge isn't counted. Whether a charge more positive than 0 is stable isn't known, since that turns on an energy that this method can't give.", "These numbers aren't settled, and are only for information. With the Fermi level at the valence-band top, the formation energy came out at 2.70 eV at a charge of +1. Counted from the valence-band top, the runs put the level (+1/0) at 0.23 eV.", "Only the nearest neighbours are listed, so longer bonds may be left out. HSE06 often makes so wide a gap too narrow, by a few tenths of an eV or, in the widest, by over 2 eV, so levels may lie further from one edge or both than is given, and one just inside the true gap may be missed. The edges' error also passes into the formation energies of charged states, and of those with a shallow or localised carrier."]}, "run_times": {"this_property": ["Our DFT code, r²SCAN single point (80 atoms, 16 k-points): 16 s on 16 vCPUs (AMD EPYC).", "Our DFT code, HSE06 single point (80 atoms, 4 k-points): 3.2 min on 32 vCPUs (AMD EPYC).", "Our DFT code, r²SCAN single point with band energies (80 atoms, 3×3×3 k-mesh, bands at 4 k-points): 24 s on 16 vCPUs (AMD EPYC).", "Our DFT code, r²SCAN DFPT Γ-point phonons, permittivity and Born charges with their ground state (80 atoms, 16 k-points, further k-points of its own for the field's response): 5.7 min on 16 vCPUs (AMD EPYC).", "pydefect, finite-size charge corrections, 12 runs: 2 s each on 4 vCPUs, summing to 24 s.", "Its runs, timed or not, include those on the perfect crystal, and any on an element, but not those behind its hull of competing phases."]}}